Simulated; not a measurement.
{"formula": "NaCd2PuO6", "space_group": "R3", "property": "refractive index and optical absorption", "method": {"name": "r²SCAN by independent particles, moved to HSE06's gap, without excitons, local fields, phonons or spin–orbit coupling", "program": "dft", "known_error": "We have no test on magnets, and in our tests on 54 other crystals with direct gaps over 1.2 eV, it missed the refractive index measured below the gap by 3% on average."}, "notes": ["In a magnet one shift for all transitions is crude, and those within an ion's own shell, which colour many such crystals, are missing. With Pu, spin–orbit coupling could lower the edge by anything from almost nothing to about 1.2 eV, and no value from this spectrum is corrected for that. If p, d or f levels of Pu form a band edge, spin–orbit coupling mixes them, which can brighten a weak or forbidden transition, though not one that parity forbids, and can shrink the spread between polarisations. r²SCAN misplaces the f levels of Pu, so the transitions from or to them are unreliable.", "Spin–orbit coupling, which is left out, splits a partly filled f shell, and may change the gap and this spectrum markedly.", "The onsets share the error of HSE06's gap. We have no test on such magnets, and in our tests on four magnetic dioxides of actinides HSE06 missed the measured gap by 0.3 eV on average.", "Coordinates of k are in the reciprocal axes of the conventional cell.", "The remaining notes are on the crystal's structure and ground state.", "A partly filled 5f shell has several states in r²SCAN, and a calculation can end in one that is up to 0.1 eV per atom above the lowest, with another gap and another ranking of the magnetic orders.", "r²SCAN puts the filled 5f levels of plutonium too high and the empty ones too low, so the real gap may be much wider than r²SCAN's, as it was by 1.5 to 2 eV in our tests of three dioxides.", "With spin–orbit coupling a gap in r²SCAN is usually too narrow, so it needn't be nearer the real one than the gap without.", "r²SCAN can choose the wrong magnetic order, or give one to a crystal that really has none."], "caution": "The crystal's structure or ground state is in some doubt; see the notes after the results.", "values": {"refractive_index_at_long_wavelengths": 2.2, "electronic_permittivity": 4.84, "refractive_index_at_589_nm": 2.35, "refractive_index_at_589_nm_by_polarisation": {"across c": 2.36, "along c": 2.31}, "birefringence_at_long_wavelengths": 0.045, "birefringence_at_589_nm": 0.058, "abbe_number": 8.9, "onset_of_direct_absorption_at_1_per_μm_eV": 3.01, "onset_above_band_gap_eV": 0.16, "onset_of_direct_absorption_at_10_per_μm_eV": 3.21, "direct_absorption_at_589_nm_per_μm": 0, "efficiency_of_an_ideal_solar_cell_0.5_μm_thick_by_direct_absorption_percent": 4.2}, "structure": {"cell": {"a": 5.64, "c": 14.979}, "sites": [["Na", "3a", 0, 0, 0], ["Cd", "3a", 0, 0, 0.2109], ["Cd", "3a", 0, 0, 0.7219], ["Pu", "3a", 0, 0, 0.5111], ["O", "9b", 0.0121, 0.727, 0.5936], ["O", "9b", 0.0463, 0.3518, 0.1053]], "relaxed_in": "r²SCAN", "starting_structure": "a calculated one from the Alexandria database"}, "ground_state": {"method": "r²SCAN", "program": "dft", "energy_above_hull_meV_per_atom": 67, "magnetic_order": "ferromagnetic", "kind_of_order_is_decided_in_this_method": false}, "notes_on_the_results": {"notes": ["Every transition is moved up by 1.06 eV, which makes the least direct gap 3.00 eV, as in HSE06. The band gap in HSE06 is 2.85 eV, and without phonons nothing is absorbed between the two.", "The transition across r²SCAN's least direct gap, at a point near k = (0.01, 0, 0.72), is weak: its Kane energy 2|p|²/m is 0.05 eV, as a mean over polarisations (0.07 across c and 0.00 along c). The first transition at that point whose mean Kane energy is 1 eV or more lies 2.74 eV higher.", "Some polarisation reaches 1 per μm at 3.00 eV, and at 3.09 eV all of them do, a spread of 0.09 eV. By axis, it is first reached at 3.00 eV across c and 3.09 eV along c.", "Up to 10 eV, the mean ε₂, smoothed by 0.1 eV, has peaks of 5.3 at 3.4 eV and 6.4 at 6.8 eV.", "Sunlight (AM1.5G) offers 2.7 mA/cm² above the band gap of 2.85 eV, of which a film 500 nm thick on a mirror, with no reflection at its front, absorbs 1.8 by direct transitions. With only the radiative loss of a perfect absorber with that gap, a film's efficiency would be 4.2%.", "The remaining notes are on the crystal's structure and ground state.", "The ground state's moments on plutonium are the spins alone, without the orbital moments that spin–orbit coupling brings. The real moments on plutonium, and their order, may be quite different, or they may vanish.", "The magnetic order is undecided, since the lowest states are too close to rank with confidence."]}, "run_times": {"this_property": ["HSE06 single point with band energies, 2 runs (10 atoms, 4×4×4 k-mesh, bands at 1 k-point, spin-polarised): 1.8 to 1.9 min each on 16 vCPUs (Intel Xeon).", "PBEsol+U single point, 2 runs (10 atoms, 25 k-points, spin-polarised): 8 s each on 4 vCPUs (Intel Xeon).", "PBEsol+U search for the lowest filling of the orbitals (10 atoms, 25 k-points, spin-polarised, light settings): 52 s on 4 vCPUs (Intel Xeon).", "r²SCAN single point with independent-particle optics, 2 runs (10 atoms, 392 k-points, spin-polarised): 62 s (1 k-point for the optics, 27 empty bands) and 6.9 min (43 empty bands, k·p interpolation between the k-points) on 16 vCPUs (Intel Xeon).", "Together these used 3.2 vCPU-hours."]}}